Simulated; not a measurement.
{"formula": "Ag2HgGeO4", "space_group": "Fmm2", "property": "band gap", "method": {"name": "HSE06, without phonons or spin–orbit coupling, but for the values that name the coupling", "program": "dft", "known_error": "In our tests on 80 compounds of Cu or Ag, HSE06 missed the measured gap by 0.35 eV on average, and was usually too narrow."}, "notes": ["The change that spin–orbit coupling makes to the gap is from HSE06 made self-consistent with it.", "Coordinates of k are in the reciprocal axes of the conventional cell.", "The remaining notes are on the crystal's structure and ground state.", "r²SCAN puts Cu's and Ag's filled d levels too high, so such a compound's gap is typically 0.8 to 1.5 eV too narrow, and can close."], "values": {"band_gap_eV": 0.87, "gap_type": "indirect", "valence_top_at": "zone-boundary point k = (1, 0, 0)", "conduction_bottom_at": "Γ", "least_direct_gap_eV": 0.94, "least_direct_gap_at": "Γ", "band_gap_with_spin_orbit_eV": 0.81, "least_direct_gap_with_spin_orbit_eV": 0.92}, "structure": {"cell": {"a": 6.661, "b": 6.844, "c": 10.677}, "sites": [["Ag", "8b", 0.25, 0.25, 0], ["Hg", "4a", 0, 0, 0.2181], ["Ge", "4a", 0, 0, 0.7631], ["O", "8c", 0, 0.201, 0.658], ["O", "8d", 0.2179, 0, 0.8548]], "relaxed_in": "r²SCAN", "starting_structure": "a calculated one from the Alexandria database"}, "ground_state": {"method": "r²SCAN", "program": "dft", "energy_above_hull_meV_per_atom": 72, "band_gap_eV": 0.0, "band_gap_with_spin_orbit_eV": 0.0, "magnetic_order": "none"}, "notes_on_the_results": {"notes": ["The structure was relaxed as a metal's, since r²SCAN leaves it no gap."]}, "run_times": {"this_property": ["HSE06 single point with band energies, 2 runs (8 atoms, 128 k-points, bands at 4 k-points): 24 to 81 s each on 16 vCPUs (AMD EPYC).", "HSE06 single point (8 atoms, 128 k-points): 19 s on 16 vCPUs (AMD EPYC).", "HSE06+SOC single point with band energies, 2 runs (8 atoms, 128 k-points): 2.9 min (bands at 2 k-points) and 3.8 min (bands at 4 k-points) on 16 vCPUs (AMD EPYC).", "Together these used 2.3 vCPU-hours."]}}